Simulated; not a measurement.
{"formula": "Hg4BeSe5", "space_group": "I-4", "property": "point defect", "of": {"defect": "V on Hg's site"}, "method": {"name": "HSE06 supercell at one k-point, with the atoms held where r²SCAN+rVV10 left them after a search in PBEsol, and corrected for its size", "program": "VASP 6.6.1, with our DFT code for the band gap and the permittivities, and pydefect 0.10.1 for the correction", "known_error": "Twelve levels of V to Ni in five semiconductors, none an oxide or halide, lay 0.2 eV too near the valence band on average and up to 0.75."}, "notes": ["Where V has a partly filled d or f shell, its levels are less sure, since its structures and spins come from semilocal functionals, and a hybrid too can misplace such a shell.", "Only the nearest neighbours are listed, so longer bonds may be left out.", "The remaining notes are on the crystal's structure and ground state.", "With spin–orbit coupling a gap in r²SCAN+rVV10 is usually too narrow, so it needn't be nearer the real one than the gap without."], "caution": "Some of these results are doubtful; see the notes after them.", "structure": {"cell": {"a": 9.336, "c": 5.957}, "sites": [["Hg", "8g", 0.1011, 0.2874, 0.4983], ["Be", "2a", 0, 0, 0], ["Se", "2c", 0, 0.5, 0.25], ["Se", "8g", 0.0843, 0.8201, 0.789]], "relaxed_in": "r²SCAN+rVV10", "starting_structure": "a calculated one, made by putting other elements into a structure from the Materials Project or the Crystallography Open Database and relaxing it with the learned potential PET-OMat"}, "values": {"host_band_gap_eV": 0.62, "stable_charges": [1, 0], "further_charges_may_be_stable": true, "transition_levels": [{"charges": "+1/0", "above_valence_band_eV": null, "below_conduction_band_eV": null}]}, "ground_state": {"method": "r²SCAN+rVV10", "program": "our DFT code", "energy_above_hull_meV_per_atom": 35, "magnetic_order": "none"}, "notes_on_the_results": {"notes": ["Charges from +3 to −1 were calculated, in a supercell of 50 atoms whose images lie 11.1 Å apart. There, at one mean-value k-point, away from Γ, VASP relaxed 27 defect structures with PBEsol, and then, with r²SCAN+rVV10, the best at each charge that the defect held. A relaxation stops, often at its first step in the second functional, once it is predicted to gain under 4 meV more in the first or 8 meV in the second, and that gain is counted. One that runs out of steps may have up to 50 meV left. The size correction (after Kumagai and Oba) uses a static permittivity of 18.8 to 20.0 by axis, from our DFT code's perturbation theory with r²SCAN. That functional gives this crystal a direct gap of only 0.16 eV, so the permittivity is a rough one, from a coarse k-mesh that avoids the points of high symmetry.", "VASP then ran HSE06 on four of the defect's structures and on the perfect cell, with the atoms held. Those are the states that were stable in r²SCAN or might become so, with any other spin that lay lowest in PBEsol but that neither of the two could hold, and the hybrid hasn't tested any other charge. The valence-band top is the perfect cell's highest level, moved by r²SCAN's step from its k-point to the true top, and the gap of 0.6 eV is HSE06's by our DFT code. Spin–orbit coupling is left out, and may narrow that gap by up to a few tenths of an eV.", "As the Fermi level rises through the gap, the defect's charge goes from +1 to 0. (+1/0) isn't settled: at a charge of 0, a further electron may well be held like the one before it, but this method can't show by how much. It isn't known whether the defect can turn negative.", "Counting from the valence-band top, the study from r²SCAN+rVV10's energies, in the same gap, has (+1/0) not settled.", "At a charge of +1, with two unpaired electrons and 90% of the atoms' spin on one V, it has 4 Se at 2.44 to 2.49 Å, where Hg had 4 Se at 2.65 to 2.69 Å.", "These further numbers aren't settled. By HSE06's own states, at +3, +2, +1 and 0, (+1/0) lies 0.28 eV inside the conduction band.", "The remaining notes are on the crystal's structure and ground state.", "In r²SCAN+rVV10, a gap as narrow as this crystal's is often half the real one, or less."]}, "run_times": {"this_property": ["Our DFT code, r²SCAN single point, 2 runs (10 atoms): 8 s (32 k-points) and 15 s (160 k-points) on 4 vCPUs (AMD EPYC).", "Our DFT code, r²SCAN single point with band energies (10 atoms, 96 k-points, bands at 91 k-points): 10 s on 16 vCPUs (AMD EPYC).", "Our DFT code, r²SCAN single point with band energies, 2 runs (10 atoms, 96 k-points, bands at 3 k-points): 10 s each on 4 vCPUs (AMD EPYC).", "Our DFT code, HSE06 single point (10 atoms, 81 k-points): 86 s on 16 vCPUs (Intel Xeon).", "Our DFT code, HSE06 single point with band energies (10 atoms, 81 k-points, bands at 3 k-points): 81 s on 16 vCPUs (AMD EPYC).", "Our DFT code, r²SCAN single point with band energies (10 atoms, 81 k-points, bands at 4 k-points): 15 s on 4 vCPUs (Intel Xeon 6975P-C).", "Our DFT code, r²SCAN DFPT permittivity and Born charges with their ground state (10 atoms, 45 k-points): 12 min on 4 vCPUs (Intel Xeon 6975P-C).", "Our DFT code, r²SCAN DFPT Γ-point phonons with their ground state (10 atoms, 45 k-points): 93 min on 4 vCPUs (AMD EPYC).", "pydefect, finite-size charge corrections, 31 runs: 1 to 3 s each on 4 vCPUs, summing to 65 s.", "Its runs, timed or not, include those on the perfect crystal, and the semilocal search for the defect's structures."]}}